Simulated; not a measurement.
{"formula": "Rb2BaSrBr6", "space_group": "P2_1/c", "property": "spin–orbit splittings at the band edges", "method": {"name": "r²SCAN with spin–orbit coupling", "program": "dft", "known_error": "In our tests on 11 semiconductors with no atom heavier than tellurium, r²SCAN's split-off energies were typically 5% under the measured ones (in Carrier and Wei, arXiv:cond-mat/0403409), while its gaps are usually too narrow, and its spin splittings have had only one test against measurement (Sakano et al., arXiv:1205.3005)."}, "notes": ["The bands, and so the gap, were made self-consistent with spin–orbit coupling, with no atom moved.", "The crystal has an inversion, which with time reversal keeps every level twofold, so no band's spins are split.", "The remaining notes are on the crystal's structure and ground state.", "The gap of a halide in r²SCAN+rVV10 is typically 25 to 35% too narrow, by our tests."], "caution": "Some of these results are doubtful; see the notes after them.", "structure": {"cell": {"a": 7.895, "b": 8.618, "c": 13.97, "beta": 124.15}, "sites": [["Rb", "4e", 0.2848, 0.0871, 0.7509], ["Ba", "2a", 0, 0, 0], ["Sr", "2d", 0.5, 0, 0.5], ["Br", "4e", 0.1271, 0.0471, 0.2576], ["Br", "4e", 0.2517, 0.6851, 0.0635], ["Br", "4e", 0.3921, 0.1984, 0.0661]], "relaxed_in": "r²SCAN+rVV10", "starting_structure": "a calculated one from the Alexandria database"}, "values": {"r²SCAN_gap_without_the_coupling_eV": 5.27, "r²SCAN_gap_with_the_coupling_eV": 5.13, "valence_top_at": "Γ", "conduction_bottom_at": "Γ", "valence_spin_splitting_meV": 0, "valence_spin_splitting_coefficient_α_eV_Å": 0, "conduction_spin_splitting_meV": 0, "conduction_spin_splitting_coefficient_α_eV_Å": 0}, "ground_state": {"method": "r²SCAN+rVV10", "program": "dft", "energy_above_hull_meV_per_atom": 50, "magnetic_order": "none"}, "notes_on_the_results": {"notes": ["Without the coupling, the valence edge at Γ has three levels within 87 meV. With it, the second pair of levels there lies 60 meV lower than the first, and the third 141 meV lower. The closest fit to one threefold level has a split-off energy of 94 meV. That doesn't count as a value, since without the coupling another level lies only 24 meV beyond them, and may be among those pairs.", "Without the coupling, the conduction edge isn't a threefold level that lies clear of the other bands, so it gets no split-off energy."]}, "run_times": {"this_property": ["r²SCAN single point (20 atoms, 12 k-points): 13 s on 4 vCPUs (Intel Xeon).", "r²SCAN single point (20 atoms, 60 k-points): 14 s on 16 vCPUs (Intel Xeon).", "r²SCAN single point with band energies (20 atoms, 12 k-points, bands at 55 k-points): 33 s on 16 vCPUs (Intel Xeon).", "r²SCAN single point with band energies (20 atoms, 12 k-points, bands at 5 k-points): 20 s on 4 vCPUs (Intel Xeon).", "r²SCAN+SOC single point with band energies (20 atoms, 12 k-points, with a search for the band edges over many further k-points): 54 s on 16 vCPUs (Intel Xeon).", "Together these used 29 vCPU-minutes."]}}